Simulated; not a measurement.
{"formula": "Ba3As2P4O16", "space_group": "C2/c", "property": "point defect", "of": {"defect": "interstitial O"}, "method": {"name": "HSE06 supercell at one k-point, with the atoms held where r²SCAN left them after a search in PBEsol, and corrected for its size", "program": "VASP 6.6.1, with our DFT code for the band gap and the permittivities, and pydefect 0.10.1 for the correction"}, "notes": ["Charges from 0 to −2 were calculated, in a supercell of 100 atoms whose images lie 11.2 Å apart. There, at one mean-value k-point, away from Γ, VASP relaxed nine defect structures with PBEsol, and then, with r²SCAN, the best at each charge that the defect held. A relaxation stops, often at its first step in the second functional, once it is predicted to gain under 4 meV more in the first or 8 meV in the second, and that gain is counted. One that runs out of steps may have up to 50 meV left. The size correction (after Kumagai and Oba) uses a static permittivity of 7.0 to 10.0 by axis.", "Only its likeliest places were calculated, so a lower one may have been missed. Only the nearest neighbours are listed, so longer bonds may be left out.", "The remaining notes are on the crystal's structure and ground state.", "The gap in r²SCAN is typically 20 to 30% too narrow, by our tests."], "caution": "Some of these results are doubtful; see the notes after them.", "structure": {"cell": {"a": 20.761, "b": 8.51, "c": 8.934, "beta": 107.73}, "sites": [["Ba", "4e", 0, 0.0321, 0.25], ["Ba", "8f", 0.2125, 0.0695, 0.7742], ["As", "8f", 0.0946, 0.4818, 0.6779], ["P", "8f", 0.1185, 0.2011, 0.0099], ["P", "8f", 0.1413, 0.3057, 0.4436], ["O", "8f", 0.0657, 0.2972, 0.3834], ["O", "8f", 0.0838, 0.07, 0.072], ["O", "8f", 0.0844, 0.3641, 0.0389], ["O", "8f", 0.1027, 0.1924, 0.8319], ["O", "8f", 0.163, 0.381, 0.6169], ["O", "8f", 0.1647, 0.4337, 0.339], ["O", "8f", 0.1823, 0.1588, 0.4561], ["O", "8f", 0.1945, 0.2054, 0.0928]], "relaxed_in": "r²SCAN", "starting_structure": "a guess, made by putting other elements into another crystal's structure, and relaxing or resizing it with learned potentials"}, "values": {"host_band_gap_eV": 6.17, "stable_charges": [0, -2], "further_charges_may_be_stable": true, "transition_levels": [{"charges": "0/-2", "above_valence_band_eV": 2.95, "below_conduction_band_eV": 3.22}]}, "ground_state": {"method": "r²SCAN", "program": "our DFT code", "energy_above_hull_meV_per_atom": 0, "magnetic_order": "none"}, "notes_on_the_results": {"notes": ["VASP then ran HSE06 on four of the defect's structures and on the perfect cell, with the atoms held. Those are the states that were stable in r²SCAN or might become so, and the hybrid hasn't tested any other charge. The valence-band top is the perfect cell's highest level, moved by r²SCAN's step from its k-point to the true top, and the gap of 6.2 eV is HSE06's by our DFT code.", "As the Fermi level rises through the gap, the defect's charge goes from 0 to −2. (0/−2) lies 2.95 eV above the valence-band top and 3.22 eV below the conduction-band bottom. It takes more than one electron at once (negative U), and there the charge −1 lies 0.68 eV higher. No positive state was found to be stable in the gap.", "Counting from the valence-band top, the study from r²SCAN's energies, in the same gap, has (0/−2) at 2.91 eV.", "At a charge of −2, it has 2 As at 1.80 Å, and 2 O atoms have moved 0.7 Å away from it. At a charge of 0, it has 1 As at 1.60 Å.", "No run was made at a positive charge, since the search stops where PBEsol shows no level of the defect's own for more holes, so such a state isn't ruled out.", "HSE06 often makes so wide a gap too narrow, by a few tenths of an eV or, in the widest, by over 2 eV, so levels may lie further from one edge or both than is given, and one just inside the true gap may be missed."], "on_the_method": {"known_error": "This sort of defect wasn't checked systematically, but donors' levels deeper than 0.1 eV were 0.3 eV from measured ones on average, and anion vacancies' 0.5 eV."}}, "run_times": {"this_property": ["Our DFT code, r²SCAN single point (50 atoms, 15 k-points): 16 s on 16 vCPUs (Intel Xeon).", "Our DFT code, HSE06 single point with band energies (50 atoms, 9 k-points, bands at 3 k-points): 8.6 min on 16 vCPUs (Intel Xeon).", "Our DFT code, r²SCAN single point with band energies (50 atoms, 36 k-points, bands at 4 k-points): 11 s on 16 vCPUs (AMD EPYC).", "Our DFT code, r²SCAN DFPT Γ-point phonons, permittivity and Born charges with their ground state (50 atoms, 15 k-points, further k-points of its own for the field's response): 4.7 min on 16 vCPUs (Intel Xeon).", "pydefect, finite-size charge corrections, 16 runs: 2 to 6 s each on 4 vCPUs (AMD EPYC), summing to 55 s.", "Its runs, timed or not, include those on the perfect crystal, and the semilocal search for the defect's structures."]}}